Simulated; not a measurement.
{"formula": "K2CuFeCl6", "space_group": "Fm-3m", "property": "relaxed structure and formation energy", "method": {"name": "r²SCAN+U (U = 2.5 eV on Fe)", "program": "dft", "known_error": "On oxides and halides with a U in our tests, it missed measured formation enthalpies by 0.03 eV per atom and volumes by 1% on average. Its competing phases and elements may have used any of our builds. Put on one zero, their energies agreed within 0.13 meV per atom in nine of ten, but about one magnetic run in fifty ended in another state."}, "notes": ["A learned potential took the relaxation's first steps, and DFT finished it. No distortion of lower symmetry was looked for, except any that an order of spins or orbitals brings, so the crystal may be unstable against one.", "The hull is built from a list of measured and predicted phases of these elements, in the same method. Most of those were relaxed by a learned potential and then loosely by DFT, which in a few left the potential's cell as it was.", "The energies of the metals with a U, and of O₂, F₂ and Cl₂, each have a shift that is fitted to measured formation enthalpies.", "The formation energy is relative to bcc K, fcc Cu, Fe's fitted energy and Cl₂'s fitted energy.", "r²SCAN binds monovalent Cu in halides too weakly against divalent Cu and the metal, by 0.3 to 0.5 eV for each Cu atom in our tests against measurement. So it makes the real CuCl, CuBr and CuI unstable, and halides with less Cu too stable.", "Its gap is called direct or indirect in the zone of the magnetic cell, which is twice as large as the crystal's primitive cell and folds its bands.", "In our tests on five chlorides and bromides, the gap in r²SCAN with a U was up to 1.5 eV too narrow.", "r²SCAN+U can choose the wrong magnetic order, or give one to a crystal that really has none."], "structure": {"cell": {"a": 9.775}, "sites": [["K", "8c", 0.25, 0.25, 0.25], ["Cu", "4a", 0, 0, 0], ["Fe", "4b", 0.5, 0.5, 0.5], ["Cl", "24e", 0.2525, 0, 0]], "relaxed_in": "r²SCAN+U (U = 2.5 eV on Fe)", "before_relaxation": {"source": "a calculated one from the Open Quantum Materials Database", "space_group": "Fm-3m", "cell": {"a": 9.708}, "sites": [["K", "8c", 0.25, 0.25, 0.25], ["Cu", "4a", 0, 0, 0], ["Fe", "4b", 0.5, 0.5, 0.5], ["Cl", "24e", 0.2525, 0, 0]]}}, "values": {"formation_energy_eV_per_atom": -1.46, "energy_above_hull_meV_per_atom": 45, "band_gap_eV": 0.6, "gap_is_direct": true, "least_direct_gap_eV": 0.6, "density_g_per_cm3": 2.92, "volume_Å3_per_atom": 23.35, "magnetic_order": "antiferromagnetic", "kind_of_order_is_decided_in_this_method": true, "net_moment_μB_per_formula_unit": 0.0, "dimensions_of_bonding": 3, "is_polar": false, "nearest_neighbours_Å": {"Fe–Cl": 2.42, "Cu–Cl": 2.47, "K–Cl": 3.46}, "neighbours": {"K": "12 Cl at 3.46 Å [KCl₁₂ cuboctahedron]", "Cu": "6 Cl at 2.47 Å [CuCl₆ octahedron]", "Fe": "6 Cl at 2.42 Å [FeCl₆ octahedron]", "Cl": "1 Fe at 2.42 Å, 1 Cu at 2.47 Å (Fe–Cl–Cu 180°) and 4 K at 3.46 Å"}, "lowest_mixture_of_other_formulas": [{"formula": "KCuCl3", "space_group": "P2_1/c", "share_of_atoms": 0.5, "formation_energy_eV_per_atom": -1.354, "structure_is_from": "the Materials Project"}, {"formula": "KFeCl3", "space_group": "Pnma", "share_of_atoms": 0.5, "formation_energy_eV_per_atom": -1.655, "structure_is_from": "the Materials Project"}], "energy_above_that_mixture_meV_per_atom": 45}, "notes_on_the_results": {"notes": ["Through its 6 Cl, Cu shares corners with 6 Fe. Through its 6 Cl, Fe shares corners with 6 Cu. That count leaves out K.", "Another structure of this formula, one from our own calculations in space group P4/mnc, lies 27 meV per atom below the crystal. That structure has a formation energy of −1.486 eV per atom and 23.9 Å³ per atom, and is listed with 20 atoms in its primitive cell. On its own mesh of k-points, that structure's gap is 0.8 eV in r²SCAN+U (a full calculation may find another magnetic order, and a gap that differs by about 1 eV).", "In its magnetic order, a distortion strains the crystal by up to 1.5% and shifts atoms by up to 0.05 Å, which is averaged out in the structure that is given. Before that averaging, Fe has 6 Cl (4 at 2.41 and 2 at 2.44 Å).", "Occupations of the d shells' natural orbitals, out of 1 for each spin, with U = 2.5 eV on Fe: Fe, majority 1.00 × 3, 0.99 × 2 and minority 0.44, 0.40, 0.06 × 3."]}, "run_times": {"relaxation_and_ground_state": ["The learned potential PET-OMat, first guess at the structure, which DFT may not use (10 atoms): 6 s on 4 vCPUs (AMD EPYC).", "r²SCAN+U single point, 15 runs: from 7 s (10 atoms, 4×4×4 k-mesh, spin-polarised) to 39 s (20 atoms, 54 k-points, spin-polarised, light settings) on 4 vCPUs (Intel Xeon), summing to 3.8 min.", "r²SCAN+U single point, 2 runs (20 atoms, spin-polarised): 13 s (96 k-points) and 14 s (64 k-points, light settings) on 16 vCPUs (Intel Xeon).", "r²SCAN+U search for the lowest filling of the orbitals (10 atoms, 16 k-points, spin-polarised, light settings): 17 s on 4 vCPUs (Intel Xeon).", "r²SCAN+U relaxation, 2 runs (spin-polarised, 5 steps): 8 s (10 atoms, 5×5×5 k-mesh) and 16 s (20 atoms, 36 k-points) on 16 vCPUs (Intel Xeon).", "r²SCAN+U single point with band energies, 2 runs (20 atoms, 96 k-points, spin-polarised): 15 s (bands at 14 k-points) and 40 s (bands at 40 k-points) on 16 vCPUs (Intel Xeon).", "Together these used 45 vCPU-minutes."]}}